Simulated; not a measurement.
{"formula": "Sc4SbPSe2", "space_group": "P2/m", "property": "orbital make-up of the electronic states", "method": {"name": "r²SCAN, with Löwdin's projections of the states", "program": "our DFT code", "known_error": "In our tests on 61 crystals, our DFT code and VASP agreed within 0.05 eV on a centre and 1 point on a share nine times in ten, but another choice of orbitals often changes a share by 10 to 60% of itself, and typically moves a centre by 0.1 eV, or by 0.3 for an early metal's d and 0.7 for a metal's p."}, "notes": ["Our DFT code projects the states on free atoms' orbitals, made orthogonal by Löwdin's method, and our own script averages over energy, so counts and shares are approximate.", "A shell's centre is the mean energy of the middle 80% of its filled states, over all its element's atoms, and its marks are the means around their 10% and 90% points. Its count includes its share of the bonds, so a formally empty shell has one too.", "Energies are from the Fermi level, and states are counted down to −17 eV. A shell may have gaps between its marks, so its centre is a mean and needn't be a level. Weight in a distant band can pull a mark far out, and the centre too.", "Densities of states are of both spins, and are converged to about 5%, except beside narrow peaks and in dips. Those at the Fermi level are averaged over about 0.1 eV, so beside a steep edge they take in its tail.", "The rest of the states lies in shells that aren't named, such as most elements' outer s, or in no orbital, as between the atoms. Most metals' empty p shells aren't projected on, so their neighbours' counts and shares take in part of that weight.", "The d shell of Sc is wide enough to take in part of the neighbours' states, so its weight in the filled states and at the Fermi level can be too high.", "These states are calculated without spin–orbit coupling, which would split Sb 5p and Se 4p."], "structure": {"cell": {"a": 6.779, "b": 3.893, "c": 6.84, "beta": 109.23}, "sites": [["Sc", "2m", 0.2345, 0, 0.7267], ["Sc", "2n", 0.2474, 0.5, 0.2707], ["Sb", "1a", 0, 0, 0], ["P", "1f", 0, 0.5, 0.5], ["Se", "1e", 0.5, 0.5, 0], ["Se", "1g", 0.5, 0, 0.5]], "relaxed_in": "r²SCAN", "starting_structure": "a calculated one from the Alexandria database"}, "values": {"filled_shells": {"Sc 3d": {"electrons_per_atom": 1.9, "centre_eV": -3.07, "lower_mark_eV": null, "upper_mark_eV": -0.3}, "Sb 5s": {"electrons_per_atom": 1.5, "centre_eV": -10.05, "lower_mark_eV": -10.5, "upper_mark_eV": -8.7}, "Sb 5p": {"electrons_per_atom": 4.0, "centre_eV": -3.06, "lower_mark_eV": -5.2, "upper_mark_eV": -1.8}, "P 3p": {"electrons_per_atom": 4.1, "centre_eV": -3.55, "lower_mark_eV": -5.1, "upper_mark_eV": -2.5}, "Se 4p": {"electrons_per_atom": 4.8, "centre_eV": -4.74, "lower_mark_eV": -6.0, "upper_mark_eV": -3.1}}, "states_at_the_fermi_level_per_eV_per_atom": 0.46, "mean_states_per_eV_per_atom_in_ranges_from_the_fermi_level": {"−1.5 to 0 eV": 0.19, "−0.3 to 0 eV": 0.41, "0 to 0.3 eV": 0.47, "0 to 1.5 eV": 0.88}, "shares_at_the_fermi_level_percent": {"Sc 3d": 85, "Se 4p": 4, "Sb 5p": 3, "P 3p": 1, "the rest": 7}, "states_at_the_fermi_level_per_eV_per_atom_of_its_element": {"Sc 3d": 0.79, "Sb 5s": 0.004, "Sb 5p": 0.098, "P 3p": 0.052, "Se 4p": 0.072}}, "ground_state": {"method": "r²SCAN", "program": "our DFT code", "energy_above_hull_meV_per_atom": 58, "magnetic_order": "none"}, "notes_on_the_results": {"notes": ["Part of Sc 3d lies far down, among the s bands, which pull its lower mark down to −7.8 eV, so that isn't given as a value.", "Within 1.5 eV of the Fermi level the density of states, per eV and atom and averaged over about 0.1 eV, is highest (1.92) at the upper end of that range. Within 1.5 eV of the Fermi level it is lowest (0.057) at −1.10 eV."]}, "run_times": {"this_property": ["Our DFT code, r²SCAN single point with density of states (8 atoms, 324 k-points, 1,700-point k-mesh for the density of states): 21 s on 16 vCPUs (AMD EPYC)."]}}